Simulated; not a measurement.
{"formula": "Ba3CrZr2O9", "space_group": "C2/m", "property": "lattice thermal conductivity", "of": {"temperature_K": 600}, "method": {"name": "the phonons' Boltzmann equation with three-phonon, four-phonon and isotope scattering but none by spins, and wave-like tunnelling between branches, on forces from r²SCAN+U", "program": "The DFT code, phono3py 4.13 and FourPhonon 1.3, with our own scripts for the force constants", "known_error": "Our test against measurement left out runs that failed such a check."}, "notes": ["The crystal is taken as perfectly ordered, and any mixing of its elements on one kind of site, as in a solid solution, would usually lower the conductivity, and greatly if their masses differ widely.", "The forces are those of the antiferromagnetic state that was calculated, at 0 K. Heat that the spins carry is left out, and so is their scattering of phonons. That scattering would lower the lattice's part, above all where the spins are disordered. In our test at 300 K, MnF₂, MnO and MnTe, and NiO and Fe₂O₃ with a U, came out at 0.7 to 1.4 times their measured conductivities, but Cr₂O₃ at 3.4 times.", "An element's sites are numbered in the order in which the structure lists them.", "Wavevectors q are in the reciprocal axes of the conventional cell.", "The remaining notes are on the crystal's structure and ground state.", "r²SCAN+U can choose the wrong magnetic order, or give one to a crystal that really has none.", "With a U, an order of the d orbitals can distort a crystal far more than it really does."], "caution": "Some of these results are doubtful; see the notes after them.", "values": {"conductivity_W_per_m_K": null}, "structure": {"cell": {"a": 10.088, "b": 5.779, "c": 7.115, "beta": 90.6}, "sites": [["Ba", "2a", 0, 0, 0], ["Ba", "4i", 0.3329, 0, 0.6635], ["Cr", "2c", 0, 0, 0.5], ["Zr", "4i", 0.3328, 0, 0.1752], ["O", "2b", 0, 0.5, 0], ["O", "4e", 0.25, 0.25, 0], ["O", "4i", 0.1642, 0, 0.3407], ["O", "8j", 0.0775, 0.2366, 0.6567]], "relaxed_in": "r²SCAN+U (U = 1 eV on Cr)", "starting_structure": "a calculated one from the Alexandria database"}, "ground_state": {"method": "r²SCAN+U", "program": "dft", "energy_above_hull_meV_per_atom": 34, "magnetic_order": "antiferromagnetic"}, "notes_on_the_results": {"notes": ["The conductivity isn't settled, since the fitted force constants miss the cubic forces by 33.7%, where the limit is 25%. That is a failure of the fit, which in a magnet or a metal can come of the electrons changing their state as the atoms move.", "The solution itself came to 3.07 W/(m K), as a mean over directions. That and the figures below may be far off, and count as no values. The force constants were fitted to the forces in 48 randomly displaced supercells, with Born charges found by perturbation theory with PBEsol+U, on the crystal as relaxed in that, with a U of 2.8 eV on Cr.", "By direction, the solution came to 2.97 W/(m K) along a, 3.08 along b and 3.16 along c, and its principal values are 2.78, 3.08 and 3.36. The lowest lies 35° from a.", "The heat capacity is 2.84 MJ/(m³ K). In displacements as large as classical thermal motion's, the cubic forces are 22% of the harmonic ones. The strongest bonds set that figure, which says little of a loosely held atom. Over all the modes, most of which carry little heat, the phonons' widths are on average 5.6% of their frequencies. Four-phonon collisions make 11% of the scattering of those that carry the heat.", "Half of the heat is carried by phonons below 78 cm⁻¹, and nine tenths below 252, in a spectrum that reaches 793. Half is carried by free paths of over 6.5 nm, in modes that hold 1.2% of the heat capacity. Half is carried by phonons that are faster than 2.9 km/s, and half by those that live longer than 2.7 ps. These medians follow whichever modes still carry the heat, so more scattering can raise them.", "By frequency, in steps of 50 cm⁻¹ from zero, the shares of the heat are 28, 30, 6, 17, 9, 3 and 3%, with 4% above 350. By branch, counted from the lowest at each wavevector, the first 6 carry 16, 17, 22, 2, 1 and 1%, and the other 39 together 41%.", "These are the 8 modes with the largest shares of the heat on this mesh of 490 wavevectors, each with its number of equivalent wavevectors, its frequency, speed and lifetime, and their joint share: branch 3 at q = (0, 0, 1/7), ×2, 45 cm⁻¹, 6.5 km/s, 19 ps, 4.9%; branch 3 at q = (1/5, 0, 0), ×2, 43 cm⁻¹, 6.3 km/s, 18 ps, 4.4%; branch 3 at q = (0, 1/7, 0), ×2, 55 cm⁻¹, 6.2 km/s, 7.6 ps, 2.4%; branch 3 at q = (1/5, 1/7, 0), ×4, 69 cm⁻¹, 5.7 km/s, 5.6 ps, 2.2%; branch 3 at q = (1/5, 1/7, −1/7), ×4, 78 cm⁻¹, 5.0 km/s, 5.6 ps, 1.5%; branch 2 at q = (1/5, 1/7, 1/7), ×4, 46 cm⁻¹, 3.3 km/s, 12 ps, 1.5%; branch 1 at q = (1/5, 0, 1/7), ×2, 36 cm⁻¹, 3.6 km/s, 20 ps, 1.4%; branch 3 at q = (0, 1/7, 1/7), ×4, 68 cm⁻¹, 5.5 km/s, 3.8 ps, 1.4%. The modes nearest Γ also stand for the longer waves that the mesh misses, so their shares, and those of the lowest frequencies, depend on the mesh.", "It would be 9% higher without four-phonon scattering, the same with one isotope of each element, and the same by relaxation times, which treat every collision as resisting the flow. Tunnelling between modes gives 28% of it, or 0.85 W/(m K), which is left out of the shares of the heat above. Our own correction for the longest sound waves, which phono3py's mesh samples poorly, gives 10% of the conductivity. In grains of 100 nm, whose walls scatter every phonon, it is 2.68 W/(m K), or 87% as much. That includes 0.85 W/(m K) of tunnelling, which was calculated again with the walls' scattering added to the modes' widths. Of the heat in those grains, tunnelling aside, half is carried below 103 cm⁻¹ and nine tenths below 278, and the lowest three branches carry 47%. With tunnelling, the conductivity within such a grain is 2.53 W/(m K) along a, 2.81 along b and 2.69 along c. Tunnelling isn't calculated again for the mean values without four-phonon scattering and with one isotope of each element, but is held at 0.85 W/(m K).", "By the fitted force constants, the lowest optical mode at Γ is 96 cm⁻¹, moving the atoms mostly along c, with 93% of its kinetic energy on Ba (76% on Ba1 and 17% on Ba2); and the lowest mode of the waves that double the cell, at q = (0, 0, 1/2), is 70 cm⁻¹, moving the atoms mostly along b, with 73% of its kinetic energy on Ba (41% on Ba1 and 32% on Ba2) and 20% on Zr. A mode can be low because its atoms are heavy, so these shares needn't show which atom is held most loosely.", "At 600 K its phonons are strongly damped. Heat then also shifts their frequencies, which is left out, and can change the value by a third or more.", "A separate calculation of its harmonic spectrum, by frozen waves, found no imaginary mode at its own wavevectors.", "The remaining notes are on the crystal's structure and ground state.", "The crystal's relaxation began in space group P-3m1 with 15 atoms in the primitive cell, and didn't keep that symmetry.", "In our tests on oxides of tetravalent or pentavalent Cr, so narrow a gap in r²SCAN with a U was typically a quarter of HSE06's. So it may be several times too narrow, though the only one that we could set against measurement was too wide."]}, "run_times": {"this_property": ["Drawing of randomly displaced supercells: 2 s on 4 vCPUs (AMD EPYC).", "r²SCAN+U single point, 52 runs (spin-polarised): from 69 s (90 atoms, 4 k-points) to 24 min (150 atoms, 12 k-points) on 16 vCPUs (AMD EPYC), summing to 8.3 h.", "PBEsol+U single point, 2 runs (30 atoms, 24 k-points, spin-polarised): 35 to 38 s each on 4 vCPUs (AMD EPYC).", "PBEsol+U single point, 2 runs (30 atoms, spin-polarised): 36 s (128 k-points) and 44 s (108 k-points) on 16 vCPUs (AMD EPYC).", "PBEsol+U search for the lowest filling of the orbitals (30 atoms, 9 k-points, spin-polarised, light settings): 62 s on 4 vCPUs (AMD EPYC).", "PBEsol+U relaxation (30 atoms, 45 k-points, spin-polarised, 8 steps): 56 s on 16 vCPUs (AMD EPYC).", "PBEsol+U single point with band energies, 3 runs (30 atoms, 108 k-points, spin-polarised): from 38 s (bands at 10 k-points) to 62 s (bands at 102 k-points) on 16 vCPUs (AMD EPYC), summing to 2.4 min.", "PBEsol+U DFPT permittivity and Born charges with their ground state (30 atoms, 108 k-points, further k-points of its own for the field's response, spin-polarised): 12 min on 16 vCPUs (AMD EPYC).", "phono3py and FourPhonon, phonon Boltzmann transport with three-phonon scattering and randomly sampled four-phonon processes, after a fit of force constants to given forces (15 atoms, 490 three-phonon q-points): 5.8 min on 16 vCPUs (AMD EPYC).", "Together these used 139 vCPU-hours."]}}